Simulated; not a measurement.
{"series": "Capture at the levels of B_Al–S_N in wurtzite AlN", "what_changes": "the charge", "about": "These values are gathered from the members' own records, and the series may have further members that aren't given here. A pair of members is compared in the methods that have both. The methods disagree on it if two put it in opposite orders, each by more than any stated margin, and it's otherwise too close to tell if one is within that margin. Signs are counted likewise. A percentage is null where the mean size is within the margin. Agreement between methods doesn't show that they're right.", "quantities": [{"quantity": "the level above the valence band, in eV", "methods_and_checks": ["DFT, in supercells of 120 to 224 sites, with the screened hybrid HSE06, r²SCAN with 1/ε∞ of exact exchange (DD-r²SCAN), the middle-range hybrid HISS and plain r²SCAN. Each has its own band edges and its own curves, along the line between the two charges' minima. A small v is a vacancy. HSE06's levels passed their lab check, missing 55 measured ones, mostly in Si, Ge and GaN, by 0.13 eV on average (10% of the gap), while HISS's and r²SCAN's failed it. HSE06's differences within a host missed by 0.14 eV, nearly their own mean size, its only three in oxides were about 0.4 eV too shallow, and no gate oxide or silicon nitride was checked."], "members": [{"member": "(+1/0)", "note": "0 is never the stable charge.", "HSE06": 5.15, "DD-r²SCAN": 5.62, "HISS": 5.71, "r²SCAN": 4.5}, {"member": "(0/-1)", "note": "0 is never the stable charge.", "HSE06": 5.08, "DD-r²SCAN": 5.71, "HISS": 5.68, "r²SCAN": 4.57}], "agreement": {"margin": 0.03, "all methods": {"on_each_member's_sign": {"agree": 2, "disagree": 0}, "on_each_pair's_order": {"agree": 0}}, "DD-r²SCAN against HSE06": {"on_each_member's_sign": {"agree": 2, "disagree": 0}, "on_each_pair's_order": {"agree": 0}, "mean_difference": 0.55, "mean_absolute_difference_as_percent_of_the_mean_size": 10.8, "mean_absolute_difference_in_changes_between_members_as_percent_of_their_mean_size": 228.6}, "HISS against HSE06": {"on_each_member's_sign": {"agree": 2, "disagree": 0}, "on_each_pair's_order": {"agree": 0, "disagree": 0}, "mean_difference": 0.58, "mean_absolute_difference_as_percent_of_the_mean_size": 11.3, "mean_absolute_difference_in_changes_between_members_as_percent_of_their_mean_size": 57.1}, "r²SCAN against HSE06": {"on_each_member's_sign": {"agree": 2, "disagree": 0}, "on_each_pair's_order": {"agree": 0}, "mean_difference": -0.58, "mean_absolute_difference_as_percent_of_the_mean_size": 11.3, "mean_absolute_difference_in_changes_between_members_as_percent_of_their_mean_size": 200.0}}}, {"quantity": "the mean of the two charges' relaxation energies, in eV", "methods_and_checks": ["DFT, in supercells of 120 to 224 sites, with the screened hybrid HSE06, r²SCAN with 1/ε∞ of exact exchange (DD-r²SCAN), the middle-range hybrid HISS and plain r²SCAN. Each has its own band edges and its own curves, along the line between the two charges' minima. A small v is a vacancy. These missed their lab check: 20 in HSE06, mostly in GaN, were too large by 0.17 eV on average (53% of their mean), as an offset and not a factor, though changes within a host were good to 28%."], "members": [{"member": "(+1/0)", "note": "0 is never the stable charge.", "HSE06": 1.22, "DD-r²SCAN": 1.4, "HISS": 1.4, "r²SCAN": 1.25}, {"member": "(0/-1)", "note": "0 is never the stable charge.", "HSE06": 1.23, "DD-r²SCAN": 1.33, "HISS": 1.38, "r²SCAN": 1.21}], "agreement": {"margin": 0.03, "all methods": {"on_each_member's_sign": {"agree": 2, "disagree": 0}, "on_each_pair's_order": {"agree": 0, "disagree": 0}}, "DD-r²SCAN against HSE06": {"on_each_member's_sign": {"agree": 2, "disagree": 0}, "on_each_pair's_order": {"agree": 0, "disagree": 0}, "mean_difference": 0.14, "mean_absolute_difference_as_percent_of_the_mean_size": 11.4, "mean_absolute_difference_in_changes_between_members_as_percent_of_their_mean_size": null}, "HISS against HSE06": {"on_each_member's_sign": {"agree": 2, "disagree": 0}, "on_each_pair's_order": {"agree": 0, "disagree": 0}, "mean_difference": 0.165, "mean_absolute_difference_as_percent_of_the_mean_size": 13.5, "mean_absolute_difference_in_changes_between_members_as_percent_of_their_mean_size": null}, "r²SCAN against HSE06": {"on_each_member's_sign": {"agree": 2, "disagree": 0}, "on_each_pair's_order": {"agree": 0, "disagree": 0}, "mean_difference": 0.005, "mean_absolute_difference_as_percent_of_the_mean_size": 2.0, "mean_absolute_difference_in_changes_between_members_as_percent_of_their_mean_size": null}}}, {"quantity": "the classical barrier to capturing an electron, in eV, where the level is in the gap and the curves give one under 2.5", "methods_and_checks": ["DFT, in supercells of 120 to 224 sites, with the screened hybrid HSE06, r²SCAN with 1/ε∞ of exact exchange (DD-r²SCAN), the middle-range hybrid HISS and plain r²SCAN. Each has its own band edges and its own curves, along the line between the two charges' minima. A small v is a vacancy. These missed their lab check: half of 16 in HSE06 were 0.12 to 2.3 eV where the measured activation energy is under 0.09, so a high one doesn't show that the real capture is slow."], "members": [{"member": "(+1/0)", "note": "0 is never the stable charge.", "HSE06": 0.08, "DD-r²SCAN": 0.0, "HISS": 0.0}, {"member": "(0/-1)", "note": "0 is never the stable charge.", "DD-r²SCAN": 0.02, "HISS": 0.03}]}, {"quantity": "the classical barrier to capturing a hole, in eV, where the level is in the gap and the curves give one under 2.5", "methods_and_checks": ["DFT, in supercells of 120 to 224 sites, with the screened hybrid HSE06, r²SCAN with 1/ε∞ of exact exchange (DD-r²SCAN), the middle-range hybrid HISS and plain r²SCAN. Each has its own band edges and its own curves, along the line between the two charges' minima. A small v is a vacancy. These missed their lab check: half of 16 in HSE06 were 0.12 to 2.3 eV where the measured activation energy is under 0.09, so a high one doesn't show that the real capture is slow."], "members": [{"member": "(+1/0)", "note": "0 is never the stable charge. HSE06's is over 2.5."}, {"member": "(0/-1)", "note": "0 is never the stable charge. HSE06's is over 2.5. r²SCAN's rests on an extended curve."}]}]}